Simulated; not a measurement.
{"formula": "RbKI2", "space_group": "R-3m", "property": "effective masses", "method": {"name": "r²SCAN+rVV10 without spin–orbit coupling or phonons, as the bare bands' conductivity masses, averaged over each edge's carriers at 300 K", "program": "The DFT code and BoltzTraP2 26.3.1", "known_error": "In our tests against HSE06 with spin–orbit coupling, r²SCAN's mean masses were 8% off for the electrons of 12 semiconductors and 13% off for the holes of nine, which were mostly too light."}, "notes": ["A carrier's mass is the harmonic mean over directions.", "The distance to the next band is the least at one k-point, among the states within 0.1 eV of the edge.", "Spin–orbit coupling on its heavy atoms can change the masses markedly.", "The remaining notes are on the crystal's structure and ground state.", "The gap of a halide in r²SCAN+rVV10 is typically 25 to 35% too narrow, by our tests.", "With spin–orbit coupling a gap in r²SCAN+rVV10 is usually too narrow, so it needn't be nearer the real one than the gap without."], "structure": {"cell": {"a": 5.052, "c": 24.837}, "sites": [["Rb", "3a", 0, 0, 0], ["K", "3b", 0, 0, 0.5], ["I", "6c", 0, 0, 0.246]], "relaxed_in": "r²SCAN+rVV10", "starting_structure": "a calculated one from the Alexandria database"}, "values": {"electron_mass_mₑ": 0.34, "electron_density_of_states_mass_mₑ": 0.34, "effective_density_of_conduction_states_at_300_K_per_cm3": 4.9e+18, "conduction_bottom_at": "Γ", "distance_to_the_next_conduction_band_eV": 1.4, "hole_mass_mₑ": 2.4, "hole_masses_by_direction_mₑ": {"in the ab plane": 2.4, "along c": 2.4}, "hole_density_of_states_mass_mₑ": 4.3, "effective_density_of_valence_states_at_300_K_per_cm3": 2.2e+20, "valence_top_at": "Γ", "distance_to_the_next_valence_band_eV": 0.0}, "ground_state": {"method": "r²SCAN+rVV10", "program": "dft", "energy_above_hull_meV_per_atom": 1, "magnetic_order": "none"}, "notes_on_the_results": {"notes": ["Three bands meet at the valence top, to within 5 meV."]}, "run_times": {"this_property": ["r²SCAN+rVV10 single point with band energies, 4 runs (4 atoms, 49 k-points): from 6 s (bands at 35 k-points) to 17 s (bands at 149 k-points) on 4 vCPUs (Intel Xeon), summing to 46 s.", "r²SCAN+rVV10 single point with band energies, 2 runs (4 atoms, 49 k-points, bands at 320 k-points): 5 to 6 s each on 16 vCPUs (AMD EPYC).", "BoltzTraP2, band interpolation and Boltzmann transport (4 atoms, 6 bands, 340 irreducible k-points): 14 s on 4 vCPUs (AMD EPYC).", "Together these used 6.9 vCPU-minutes."]}}